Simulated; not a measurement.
{"step": "Hf(CH3)* + H* → Hf* + CH4*", "face": "HfSi(210)", "about": "Part of a network of reactions for the thermal atomic layer deposition of HfSi on itself. The slab was cut from the crystal at rev-vdW-DF2's lattice (a = 6.878, b = 3.778, c = 5.234 Å), and is 6.0 Å thick, with its lowest 42% of atoms held and Si outermost. In rev-vdW-DF2 it had the lowest surface energy of 39 endings of 9 low-index faces that aren't polar, each in its smallest cell, at chemical potentials midway between those of the film's equilibria with its two neighbouring solids. In rev-vdW-DF2's tests of this slab with Cl, CO and an adatom, a finer k-mesh than the energies' moved an energy of adsorption by up to 0.004 eV (0.2%), a wider cell (where the site was the same) by 0.009 eV (0.5%), and more held layers by 0.07 eV (4.1%), where the percentages are of those energies' mean size.", "method": "Plane-wave PAW DFT in our DFT code. rev-vdW-DF2 made the structures and vibrations, from starts that learned potentials proposed, and r²SCAN+rVV10, optB88-vdW and RPBE are single points on those structures. optB88-vdW is close kin to rev-vdW-DF2, so their agreement shows little, and RPBE has no dispersion, so it binds large fragments too weakly. A star marks what is adsorbed. Each fragment is alone in its cell on a clean face, where a film that grows is crowded and rough. Energies are electronic, with no zero-point energy unless they say so. The slab is Hf24Si24, with its lowest 20 atoms held, in a cell of 1.07 nm² by 22.5 Å, with a dipole correction. Its k-mesh is 2×2 shifted for structures and 3×3 for energies, which are extrapolated from a Gaussian smearing of 0.2 eV. Each energy had a search for lower electronic states. rev-vdW-DF2's also tested for a magnet, and the other methods have spin only where it found one. Wavenumbers are with the slab held still, so by the reduced mass the stretch of a bond to one of its atoms is too low, by up to about half where that atom is much the lighter. Reactants and products are each at their lowest found, and apart, from runs that aren't among those timed here. Atoms count as bonded within 1.22 times the sum of their covalent radii plus 0.1 Å, and hollows of different stacking aren't told apart.", "search": "The learned potential PET-MAD began 18 scans and 40 guesses with the bonds half made, and refined the lowest, which it also tried at 24 other places. Another learned potential climbed from 32 copies of the lowest tops. DFT tried 2 of the lowest paths, and a lower one may exist. Moves between sites and conformers are taken to be faster than the step. One calculator jumped between all these structures, which is the likely cause of any warning on its trajectory's energy.", "known_errors": ["Against 15 barriers of small molecules on Ru, Rh, Ir and NiAl, derived from measurements (three are those of functionals that match molecular beams, one of them RPBE), the mean absolute error was 0.41 eV (46% of the mean size) in rev-vdW-DF2, 0.50 (55%) in r²SCAN+rVV10, 0.35 (39%) in optB88-vdW and 0.16 (18%) in RPBE. On average rev-vdW-DF2 put the 7 from the gas 0.56 eV (77%) too low, the 5 splittings on the surface 0.29 eV (31%) too low and the 3 recombinations 0.28 eV (22%) too high. In rev-vdW-DF2, 29 differences between them of over 0.2 eV (0.87 on average) were 58% off, and 86% had the right sign. So rev-vdW-DF2 missed our pass mark (0.2 eV and 25%, with differences under 50% off and 85% right in sign). RPBE met it. Trends between faces are barely tested. No measured case had a halogen, a precursor or a large ligand, or was on Mo or a silicide.", "In all 26 whole reactions that were checked against tabulated enthalpies (of metal halides, carbonyls and RuO₄), all four methods put the way from the gaseous precursor to the film too far uphill, by a mean 1.6 to 1.9 eV a molecule (47% to 57% of the mean size). Their spread doesn't show this error, and how it's shared among the steps is unknown.", "A random 162 steps were searched again on PET-MAD alone, about three times as hard and from another seed. In rev-vdW-DF2 its top was over 0.1 eV lower (about 14% of a typical barrier) in 24, and that much higher in 11. Only 10 of the lower ones were converged saddles that lead to the products, and those were at most 0.5 eV lower.", "As a test of the program alone, VASP made r²SCAN+rVV10 single points on the same structures for 1099 steps of smaller fragments without spin. Its barriers differed from our DFT code's by a mean 0.004 eV (0.6% of their mean size), and by at most 0.03."], "outcome": "The top is a saddle that was converged on DFT's forces, with a negative curvature along its mode. DFT relaxations from its two sides gave the structures before and after it. Those could stop at 0.05 eV/Å, so either may be a shelf and no true minimum. It's the highest point of a path of several stages, not all of which DFT followed.", "top_above_the_reactants_eV": {"rev-vdW-DF2": 0.85, "r²SCAN+rVV10": 0.86, "optB88-vdW": 0.86, "RPBE": 0.61, "range": "0.25 eV, 31% of their mean size (0.01 eV without RPBE)"}, "reaction_energy_eV": {"rev-vdW-DF2": 0.49, "r²SCAN+rVV10": 0.63, "optB88-vdW": 0.46, "RPBE": 0.3, "range": "0.33 eV, 70% of their mean size (0.17 eV without RPBE)", "signs": "agree"}, "rates": {"about": "By transition-state theory, at kT/h over the highest in free energy of the top and the two sides, with no tunnelling, diffusion or count of equivalent paths. Where two fragments meet, a constant is per site, and is to be multiplied by both coverages. The adsorbate's atoms vibrate harmonically on a rigid slab, with imaginary modes and those under 50 cm⁻¹ raised to that, which understates the entropy of what is loosely bound.", "°C": [200, 300, 400], "forward": {"rev-vdW-DF2_zero_point_change_to_the_top_eV": -0.02, "rev-vdW-DF2_prefactor_over_the_top_at_300_°C_per_s": "4.2e+13", "log10_rate_constant_per_s": {"rev-vdW-DF2": [4.7, 6.3, 7.5], "r²SCAN+rVV10": [4.6, 6.3, 7.4], "optB88-vdW": [4.6, 6.2, 7.4], "RPBE": [7.3, 8.5, 9.3], "range": [2.7, 2.3, 1.9], "range_without_RPBE": [0.1, 0.1, 0.1]}}, "backward": {"rev-vdW-DF2_zero_point_change_to_the_top_eV": -0.17, "rev-vdW-DF2_prefactor_over_the_top_at_300_°C_per_s": "1.7e+12", "log10_rate_constant_per_s": {"rev-vdW-DF2": [10.2, 10.6, 10.9], "r²SCAN+rVV10": [11.6, 11.7, 11.8], "optB88-vdW": [9.8, 10.2, 10.6], "RPBE": [10.8, 11.1, 11.3], "range": [1.8, 1.5, 1.2], "range_without_RPBE": [1.8, 1.5, 1.2]}}}, "in_rev-vdW-DF2": {"apart": {"Hf(CH3)*": "Hf to 4 Hf and 2 Si; C to 1 Hf", "H*": "H to 2 Hf", "Hf*": "Hf to 4 Hf and 2 Si", "CH4*": "no bond to the slab"}, "along_the_path": {"before": {"eV_against_the_top_on_the_structures_mesh": -1.24, "parting_Hf1–C2_Å": 2.21, "forming_C2–H6_Å": 3.36, "bonded": "Hf to 3 Hf and 2 Si; H to 1 Hf"}, "top": {"eV_against_the_top_on_the_structures_mesh": 0.0, "parting_Hf1–C2_Å": 2.27, "forming_C2–H6_Å": 1.48, "bonded": "Hf to 4 Hf and 2 Si"}, "after": {"eV_against_the_top_on_the_structures_mesh": -0.46, "parting_Hf1–C2_Å": 2.54, "forming_C2–H6_Å": 1.11, "bonded": "Hf to 4 Hf and 2 Si"}}, "at_the_top": {"bonds_to_the_slab_Å": {"Hf1–Si(s)": [2.51, 2.82], "Hf1–Hf(s)": [2.99, 3.27, 3.28, 3.61]}, "own_bonds_Å": {"Hf1–C2": 2.27, "C2–H3": 1.09, "C2–H4": 1.12, "C2–H5": 1.11, "Hf1–H6": 1.93}, "bader_charge_e": 0.48, "bader_charges_e": {"Hf1": 0.95, "C2": -0.33, "H3": 0.06, "H4": -0.0, "H5": 0.0, "H6": -0.2}, "work_function_eV": {"clean": 4.4, "with_it": 3.65}, "d_band_centre_of_the_bonded_atoms_when_clean_eV": 1.42, "largest_move_of_a_slab_atom_Å": 0.42, "wavenumbers_cm-1": "1132i 54 75 81 136 141 148 356 376 741 783 1138 1333 1400 1609 2775 2876 3065", "structure_Å": "Hf1 0.00 0.00 1.37; C2 0.07 1.24 3.26; H3 -0.04 2.19 3.78; H4 1.15 0.95 3.30; H5 -0.55 0.48 3.80; H6 -0.44 1.77 1.98; Si(s) -0.20 -0.20 -1.12; Hf(s) -2.85 -0.14 -0.85; Hf(s) 2.21 1.00 -0.83; Hf(s) 1.64 -2.20 -0.43; Hf(s) -0.71 2.33 -0.36; Si(s) -1.08 -2.27 0.08"}}, "notes_on_the_results": {"doubts": ["The minimum just before the top, with the reactants side by side, lies 0.41 eV below them apart, so the barrier from there is that much higher."]}, "run_times": ["a search for a fragment's poses with the learned potential PET-MAD (53 atoms): 221 s on 16 vCPUs (Intel Xeon).", "a search for a step's saddles with the learned potential PET-MAD (54 atoms): 704 s on 16 vCPUs (AMD EPYC).", "rev-vdW-DF2 search for a saddle and its ends in our DFT code, with the learned potential PET-MAD choosing the steps (54 atoms): 1,059 s on 16 vCPUs (Intel Xeon).", "rev-vdW-DF2 relaxation of a slab in our DFT code (48 atoms): 69 s on 16 vCPUs (Intel Xeon).", "rev-vdW-DF2 single point on a slab in our DFT code, with a search for lower electronic states, 3 runs (48 to 54 atoms): 25 to 263 s each on 16 vCPUs (AMD EPYC, Intel Xeon).", "r²SCAN+rVV10 single point on a slab in our DFT code, with a search for lower electronic states, 2 runs (48 to 54 atoms): 90 to 178 s each on 16 vCPUs (AMD EPYC, Intel Xeon).", "optB88-vdW single point on a slab in our DFT code, with a search for lower electronic states, 2 runs (48 to 54 atoms): 50 to 57 s each on 16 vCPUs (AMD EPYC, Intel Xeon).", "RPBE single point on a slab in our DFT code, with a search for lower electronic states, 2 runs (48 to 54 atoms): 24 to 54 s each on 16 vCPUs (AMD EPYC, Intel Xeon).", "searches for saddles and their ends with a learned potential, and not DFT (54 atoms): 24 s on one shared H100.", "rev-vdW-DF2 force constants of an adsorbate by finite differences in our DFT code (54 atoms): 769 s on 16 vCPUs (Intel Xeon)."]}